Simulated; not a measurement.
{"film": "TaN", "face": "ε-TaN(10-11)", "precursor": "TaF5", "co_reactants": ["H2", "NH3"], "about": "A calculated cycle of thermal atomic layer deposition (ALD), in growth on one face of the film itself, so it says nothing of nucleation on another material. Its values are calculated, and use a measurement only where they say so. The precursor and the process may never have been tried, and volatility wasn't calculated. * marks an adsorbed species, (g) a gas and (s) a solid. Formulas show which atoms are joined, and no multiple bonds.", "caveat": "In rev-vdW-DF2's tests of this slab with Cl, CO and an adatom, a finer k-mesh than the energies' moved an energy of adsorption by up to 0.02 eV (0.7%), a wider cell (where the site was the same) by 0.006 eV (0.3%), and more held layers by 0.03 eV (1.1%), where the percentages are of those energies' mean size. Vibrations are taken on a rigid slab, so by the reduced mass the stretch of a bond to one of its N, other than H's, can be a quarter or more too low. The film is taken to be this form of the crystal, though it may grow in another, or be amorphous.", "series": ["Thermal ALD on ε-TaN(10-11) with H2 and then NH3, in which the metal's precursor changes", "Thermal ALD on ε-TaN(10-11) from TaF5, in which the co-reactant changes", "Thermal ALD from TaF5 and H2 and then NH3, in which the film or its face changes"], "conditions": "TaF5 at 10 Pa for 2 s, then H2 at 100 Pa for 10 s, then NH3 at 100 Pa for 10 s, each followed by 5 s in vacuum. Single TaF5 units are in equilibrium with larger molecules, which are taken to land as such units with no barrier.", "method": {"slab": "The slab was cut from the crystal at rev-vdW-DF2's lattice (a = 5.210, c = 2.913 Å), and is 9.2 Å thick, with its lowest 58% of atoms held and N outermost. In rev-vdW-DF2 it had the lowest surface energy of 12 endings with the film's own formula, of 4 low-index faces that aren't polar, each in its smallest cell.", "dft": "Plane-wave PAW DFT in our DFT code. Each adsorbed fragment and each step was calculated alone on a slab about 11 to 14 Å wide. Learned potentials proposed poses and paths, and rev-vdW-DF2 gave the structures and the adsorbates' harmonic vibrations. r²SCAN+rVV10, optB88-vdW and RPBE are single points on those. optB88-vdW is close kin to rev-vdW-DF2, so their agreement shows little. RPBE has no dispersion, and can leave a molecule unbound on those structures, which acts as a false barrier to its landing, so its kinetics means little for bulky precursors.", "network": "The steps were listed by rule: the loss of each ligand, the scissions of small fragments, chosen transfers of H and of ligands, and the ways to volatile products. A step outside that list may be faster. A metal complex or silane that any of our cycles doses is taken only in the pose in which it lands, even where a step makes it on the face. Some have a form that is lower by 0.2 to about 2 eV, so such a step can be far too slow. On a nitride the metal can also take one NH3, or a fragment of it, which may have fewer H as ligands leave. It keeps that while its other ligands leave in one assumed order. The metal and its N then join a nitride as at a kink, bare or with one adsorbed O, or in the further run with one halogen, and nitrides can grow in every run. No N bridges two adsorbed metal atoms, and the slab's own N can be bonded to, but leaves only by way of the solid. An amine or a hydrazine gives the metal N only by breaking on the face. For crowding, species with only N, H and the metal count as a co-reactant's, whichever reactant brought their N.", "rates": "Harmonic transition-state theory, on the adsorbates' own modes less a saddle's lowest, with those under 50 cm⁻¹ raised to that, and ideal gases with their full entropy. There's no tunnelling, and equivalent paths count once. Diffusion and a molecule's landing in its adsorbed state are assumed to have no barrier. An atom joins or leaves a solid, with no barrier, as a bare adatom. On a flat face a lone one usually lies well above the solid, so the last ligand may leave more easily at a real step or island. A metal atom can also do so with one of the face's O, as at a kink, and in a further run with one halogen. Either can give etching, which may or may not be real. Where DFT's layers of a compound film's own elements, or of Al or Zn, gather into islands, atoms also pass straight between those and the solids, which can speed etching as well as growth, though a step's values are a lone adatom's. Other atoms first have to leave theirs.", "simulation": "Our own mean-field rate equations, with 15 sites a nm² and nothing fitted to measurements, ran from the clean face for up to 100 cycles. Residues can go on building up for thousands, so even a growth that isn't marked as still changing may later fall, or stop. By-products never return, one with a metal, Si or B but no C or H leaves no faster than its vapour pressure in that functional allows (where it isn't also a reactant, and the calculated solids and 100 Pa of O2 can make it up; RPBE's is often many powers of ten above the others', and can give false etching), and the face keeps its structure. In a cycle, residues stay on top and block the face, and a solid that their chemical potentials favour is only noted. The precursor was also run by itself, on the steps that all its cycles on this face share, and once more with its metal's carbides, nitrides, oxides and phosphides free to grow and one atomic layer of the film within reach. Any carbon of its own can also become graphite, with no barrier, in a third such run, and in no other. In those three its own O, and its N except on a nitride, are crowded as its other fragments are. No other solid has a surface of its own, so the model can miss the growth of an oxide that ends a real window. The cycles ended sooner only where they repeated exactly, or were very slow to integrate. Any others are marked as still changing if their deposit varied by over 5% plus 0.005 atoms a nm² in the last 30, unless they swing. A swing's mean can depend on the time steps. The metal and each calculated compound of the film's two elements can grow, with no barrier to nucleation or to mixing, though a bare metal atom reaches a compound only through its pure solid, and one atomic layer of the earlier film can react in each cycle, or in the whole of a reactant's run by itself. Many windows rest on that depth. Bare foreign adatoms that are under 1e-20 a site name no solid, unless the face also holds islands of them, or bare carbon chains.", "crowding": "A fragment's binding weakens as in DFT's layers of it, or of one with the same two or more atoms other than H, and steeply beyond the densest, which a small cell can make too sharp for a large ligand. Any other, and NH3, is raised by the layer's spreading pressure times its van der Waals footprint, and if it's volatile by at most its binding. Any attraction in DFT's layers is left out, unless single atoms gather into islands. A gas with a calculated vapour pressure counts as volatile above 1e-4 Pa, a sharp switch that can itself start or stop the growth. Only this cycle's own layers lend their curves, so another cycle on this face may crowd the same fragment differently. A molecule that may lie on top of the layer takes almost no room, so one that evaporates slowly can pile up past a layer. A metal complex's saddle is raised as its reactants are, and any other by the mean of its two sides. There are no hydrogen bonds between unlike species, so NH3 and H2O are hindered too much. In 5678 of our rev-vdW-DF2 calculations of a fragment or a saddle in a layer of another, made after this rule was chosen, the mean rise was 0.52 eV, and 0.80 eV by this rule, whose mean error was 0.50 eV (77% of the rises' mean size). 40% of those layers were of O, CO, Cl or F, and 75% on pure metals. A full layer can jam, since a step's products need their whole size in it, which can give a false lack of growth. Growth can be very sensitive to those sizes: making one residue 7% smaller cut one cycle's a hundredfold, and giving fragments that differ only in H their own sizes, in place of one, moved some onsets by over 200 K, in several functionals alike. The model also assumes that H crowds only H, that bare metal atoms crowd only each other, that a co-reactant's own O, N, halogen, Si, B, Al or Zn species crowd only each other (but for O beside a halide or oxide precursor), and that all the rest crowd each other. In DFT's layers those groups do crowd each other. The assumption stands in for a real layer's defects and for reactions on top of it, so the groups' amounts can add up to more than a real face holds. One further run has a single group."}, "checks_against_measurements": ["This model missed our pass mark against published processes (70% of each outcome right, and temperatures within 50 K, better than guessing their median and 75% in order). So did an earlier version, whose cases guided its changes. It ran at its own doses, on flat faces, and is fitted to no case, but wasn't built blind to any. Growth counted, self-limited or not, at any temperature that the paper tried, unless one foreign solid stayed favoured. The figures are rev-vdW-DF2's. Its new cases are too few for a pass. Of 6 processes that grew the metal, it grew it in 3, but all of those are just old cases with one more dose. In 6 that grew an oxide or a nitride, it grew no metal, but nothing else either. For 7 precursors, its temperatures of decomposition were a mean 219 K from the published ones (42% of the absolute temperature; +162 K with its sign), or 120 K (23%; +40 K) if their carbon can become graphite, against 85 K for guessing their median. Many of the published ones are only upper bounds, and one is disputed. On the old cases, which are no test of the changes, it grew the metal in 19 of the 24 that did (RPBE in 4, and rev-vdW-DF2 in 2 if every adsorbate crowds every other), and wrongly in 3 of the 11 that didn't. It was off by 78 K (16%; +58 K) in 18 lowest reported temperatures of growth, against 47 K for guessing, and by 267 K (50%; +255 K) in 8 of decomposition, or 126 K (24%; +37 K) with graphite, against 86 K. Temperatures outside 50 to 650 °C count as those ends, and without graphite 9 of the 15 precursors didn't decompose below 650 °C. Most of the processes that grew the metal burn the ligands of Ru, Rh or Ir, and none confirms the model's growth from a chloride, or of a silicide or an aluminide.", "The model also missed our pass mark on published processes for Co, Cu, Ni, Pt, W and four nitrides, with no silicide or aluminide among them. They were listed beforehand, but the model was then changed after runs on closely related cycles, and a few weren't calculated. In rev-vdW-DF2 it grew the metal in 13 of 15 that did (7 if every adsorbate crowds every other, and 4 in RPBE), though two of those were only a Cu precursor's own decomposition. The count stayed at 13 until more of nitrogen's steps were added, which made it 14, but that came after these results had been seen, so the gain is no test. It grew the metal in just 2 of 12 more that had been set aside as poorer tests. It grew a conducting nitride in 2 of 10 that did, and only from 450 °C. Of 28 that gave an oxide, another nitride or nothing, it wrongly grew the conductor in 11 (4 with that crowding), and nothing in 14. With O₂ or O₃ as the only co-reactant, all 12 processes of Co, Cu, Ni and W really gave oxides, but it gave the metal in 7. It was off by a mean 122 K (23% of the absolute temperature; +89 K with its sign) in 11 lowest reported temperatures of growth, most of all on the nitrides, against 79 K for guessing their median. In 11 temperatures of decomposition, many only bounds and none on Cu or Ni, it was off by 264 K (51%; +264 K), or 135 K (26%; +84 K) with graphite, against 66 K. Those figures count as 650 °C the 2 that didn't grow below that, and the 7 that didn't decompose (1 with graphite).", "Against the tabulated enthalpies of 26 whole reactions of 12 precursors (halides, carbonyls and RuO₄), for each molecule of precursor, the mean absolute error was 1.57 eV (47% of the mean size) in rev-vdW-DF2, 1.59 (47%) in r²SCAN+rVV10, 1.94 (57%) in optB88-vdW and 1.76 (52%) in RPBE. Every one was too far uphill in every method, so the methods' spread doesn't show this error. VASP repeated three of them in all but RPBE, and was a further 0.05 to 0.36 eV uphill (2% to 13% of the error). In rev-vdW-DF2, 93 differences between them of over 0.3 eV (5.1 on average) were 15% off, and 95% had the right sign. So rev-vdW-DF2 missed our pass mark (0.5 eV and 15%). For 3 that burn two precursors' ligands, the mean absolute error was 5.53 eV (8.9% of the mean size) in rev-vdW-DF2, 4.46 (7.1%) in r²SCAN+rVV10, 5.67 (9.1%) in optB88-vdW and 4.88 (7.8%) in RPBE. So rev-vdW-DF2 missed our pass mark (the same).", "Against 15 barriers of small molecules on Ru, Rh, Ir and NiAl, derived from measurements (three are those of functionals that match molecular beams, one of them RPBE), the mean absolute error was 0.41 eV (46% of the mean size) in rev-vdW-DF2, 0.50 (55%) in r²SCAN+rVV10, 0.35 (39%) in optB88-vdW and 0.16 (18%) in RPBE. On average rev-vdW-DF2 put the 7 from the gas 0.56 eV (77%) too low, the 5 splittings on the surface 0.29 eV (31%) too low and the 3 recombinations 0.28 eV (22%) too high. In rev-vdW-DF2, 29 differences between them of over 0.2 eV (0.87 on average) were 58% off, and 86% had the right sign. So rev-vdW-DF2 missed our pass mark (0.2 eV and 25%, with differences under 50% off and 85% right in sign). RPBE met it. Trends between faces are barely tested. No measured case had a halogen, a precursor or a large ligand, or was on Mo or a silicide.", "Against 9 binding energies of H, O and small molecules on Ru, Rh and Ir, derived from measurements, the mean absolute error was 0.33 eV (29% of the mean size) in rev-vdW-DF2, 0.49 (43%) in r²SCAN+rVV10, 0.33 (29%) in optB88-vdW and 0.29 (25%) in RPBE. In rev-vdW-DF2, all of them were too strong. RPBE's error is mostly that of NH₃ and two alkanes, which it binds too weakly or not at all. In rev-vdW-DF2, 7 differences between them of over 0.2 eV (0.61 on average) were 25% off, and 100% had the right sign. So rev-vdW-DF2 missed our pass mark (0.2 eV and 25%, with differences under 50% off and 85% right in sign). Trends between faces are barely tested. No measured case had a halogen, a precursor or a large ligand, or was on Mo or a compound."], "this_network": {"fragments": 59, "steps": {"with a saddle": 111, "with no saddle on their lowest proposed path": 5, "with an estimated top": 14, "dropped, since a fragment of theirs falls apart by itself": 4}, "layers": 7}, "how_steps_are_given": "Each functional's list is the reaction energy and the barrier (electronic, in eV), and log10 of the rate constant per second at 200, 300 and 400 °C. All are for the bare face, and count from reactants that lie apart, so crowding changes them. A rate is the constant times each reactant's coverage, and a landing's is for one site at its dose's pressure. The bonds and the prefactor are rev-vdW-DF2's, and the prefactor goes with the electronic barrier at 300 °C. The lists of fastest steps rank only scissions, chosen transfers and desorption, and not additions or most other reverse steps, which may be faster.", "cycle": {"simulation": "rev-vdW-DF2's at 375 °C", "outcome": "self-limited growth; a dose converts or removes nearly all of the main solid within reach, so the amounts may depend on that assumed depth", "its last cycle's balance for each Ta atom, to two figures, without traces but with side reactions, which an endless supply of gas can make huge": "TaF5(g) + 2600 NH3(g) → 0.015 Ta4N5(s) + 0.16 Ta5N6(s) + 0.14 TaN(s) + 3900 H2(g) + 1300 N2(g) + 5 HF(g)", "doubt": "For its gases to leave at 375 °C, the model's crowding has to weaken their binding: HF's by at least 1.2 eV. On a real face they may stay, or react in another way.", "route": "One closed route along that cycle's net flows, for one unit of Ta5N6. Others run beside it, so its net reaction needn't be the balance.", "net": {"reaction": "5 TaF5(g) + 7/2 H2(g) + 6 NH3(g) → Ta5N6(s) + 25 HF(g)", "electronic energy, and free energy at 200, 300 and 400 °C with each gas at 1 bar, in eV": {"rev-vdW-DF2": [17.63, 11.41, 10.17, 8.91], "r²SCAN+rVV10": [18.97, 12.75, 11.51, 10.25], "optB88-vdW": [19.0, 12.78, 11.54, 10.28], "RPBE": [20.87, 14.65, 13.41, 12.15]}, "agreement": "The functionals agree on the sign at 300 °C, where they differ by up to 3.24 eV, or 28% of its mean size."}, "doses": [{"dose": "TaF5", "sum": "5 TaF5(g) + 5 N* → 5 TaNF3* + 10 F*", "steps": [{"step": "TaF5(g) → TaF5*", "times": "5", "rev-vdW-DF2": [-3.34, 0.0, 3.7, 3.6, 3.6], "r²SCAN+rVV10": [-3.92, 0.0, 3.5, 3.6, 3.6], "optB88-vdW": [-3.49, 0.0, 3.7, 3.6, 3.6], "RPBE": [-2.04, 0.0, 3.7, 3.6, 3.6]}, {"step": "TaF5* → TaF4* + F*", "times": "5", "note": "Its lowest proposed path had no saddle. Any further barrier is the height of a pose on that path over the lowest one.", "rev-vdW-DF2": [-1.03, 0.11, 12.4, 12.7, 12.9], "r²SCAN+rVV10": [-1.05, 0.14, 12.1, 12.4, 12.7], "optB88-vdW": [-1.05, 0.11, 12.4, 12.7, 12.9], "RPBE": [-1.01, 0.02, 13.0, 13.1, 13.1], "log10_prefactor": 13.6}, {"step": "TaF4* + N* → TaNF4*", "times": "5", "rev-vdW-DF2": [-0.46, 0.91, 3.2, 4.9, 6.1], "r²SCAN+rVV10": [-0.46, 1.04, 1.8, 3.8, 5.1], "optB88-vdW": [-0.4, 0.95, 2.8, 4.6, 5.8], "RPBE": [-0.5, 0.95, 2.8, 4.6, 5.8], "bonds_at_the_saddle": "Ta–N 3.24 Å", "log10_prefactor": 12.9}, {"step": "TaNF4* → TaNF3* + F*", "times": "5", "rev-vdW-DF2": [-1.05, 0.25, 10.2, 10.6, 11.0], "r²SCAN+rVV10": [-1.07, 0.26, 10.0, 10.5, 10.9], "optB88-vdW": [-1.05, 0.24, 10.2, 10.7, 11.0], "RPBE": [-0.93, 0.26, 10.1, 10.6, 10.9], "bonds_at_the_saddle": "Ta–F 3.02 Å", "log10_prefactor": 12.8}]}, {"dose": "H2", "sum": "5 TaNF3* + 25/2 H2(g) + 10 F* → 5 TaN(s) + 25 HF(g)", "steps": [{"step": "TaNF3* → TaNF2* + F*", "times": "5", "rev-vdW-DF2": [-0.57, 7.7, 8.6, 9.2], "r²SCAN+rVV10": [-0.49, 0.59, 6.5, 7.6, 8.4], "optB88-vdW": [-0.55, 0.46, 7.9, 8.8, 9.4], "RPBE": [-0.68, 0.21, 10.5, 10.9, 11.2], "bonds_at_the_saddle": "Ta–F 3.06 Å", "log10_prefactor": 12.8}, {"step": "TaNF2* → TaNF* + F*", "times": "5", "rev-vdW-DF2": [-0.1, 0.72, 5.4, 6.7, 7.6], "r²SCAN+rVV10": [-0.1, 0.68, 5.7, 7.0, 7.9], "optB88-vdW": [-0.12, 0.7, 5.5, 6.8, 7.7], "RPBE": [-0.29, 0.57, 6.9, 8.0, 8.7], "bonds_at_the_saddle": "Ta–F 3.03 Å", "log10_prefactor": 13.0}, {"step": "TaNF* → TaN* + F*", "times": "5", "rev-vdW-DF2": [0.31, 0.97, 2.3, 4.1, 5.3], "r²SCAN+rVV10": [0.33, 1.01, 1.8, 3.7, 5.0], "optB88-vdW": [0.21, 0.87, 3.3, 4.9, 6.1], "RPBE": [0.31, 1.01, 1.9, 3.7, 5.1], "bonds_at_the_saddle": "Ta–F 2.76 Å", "log10_prefactor": 12.6}, {"step": "H2(g) → 2 H*", "times": "25/2", "note": "No minimum was found for H2*, whose pieces stand for it.", "rev-vdW-DF2": [-1.92, 0.0, 5.8, 5.7, 5.7], "r²SCAN+rVV10": [-2.09, 0.0, 5.8, 5.7, 5.7], "optB88-vdW": [-1.9, 0.0, 5.8, 5.7, 5.7], "RPBE": [-1.61, 0.0, 5.8, 5.7, 5.7]}, {"step": "TaN* → TaN(s), as at a kink, with no saddle by assumption", "times": "5", "reaction_energy_eV": {"rev-vdW-DF2": -1.39, "r²SCAN+rVV10": -1.53, "optB88-vdW": -1.29, "RPBE": -1.14}}, {"step": "F* + H* → HF(g)", "times": "25", "note": "No minimum was found for HF*, whose pieces stand for it.", "rev-vdW-DF2": [3.33, 3.33, -20.2, -13.9, -9.6], "r²SCAN+rVV10": [3.6, 3.6, -23.0, -16.3, -11.6], "optB88-vdW": [3.43, 3.43, -21.2, -14.8, -10.3], "RPBE": [2.96, 2.96, -16.2, -10.7, -6.8], "log10_prefactor": 15.4}]}, {"dose": "NH3", "sum": "5 TaN(s) + 6 NH3(g) → Ta5N6(s) + 9 H2(g) + 5 N*", "steps": [{"step": "NH3(g) → NH3*", "times": "6", "rev-vdW-DF2": [-1.69, 0.0, 5.3, 5.2, 5.2], "r²SCAN+rVV10": [-1.84, 0.0, 5.3, 5.2, 5.2], "optB88-vdW": [-1.72, 0.0, 5.3, 5.2, 5.2], "RPBE": [-1.22, 0.0, 5.3, 5.2, 5.2]}, {"step": "NH3* → NH2* + H*", "times": "6", "rev-vdW-DF2": [-1.23, 0.82, 5.1, 6.3, 7.1], "r²SCAN+rVV10": [-1.3, 0.83, 4.9, 6.1, 7.0], "optB88-vdW": [-1.26, 0.85, 4.7, 6.0, 6.9], "RPBE": [-1.04, 0.94, 3.7, 5.2, 6.2], "bonds_at_the_saddle": "N–H 1.40 Å", "log10_prefactor": 13.4}, {"step": "NH2* → NH* + H*", "times": "6", "rev-vdW-DF2": [-0.64, 1.0, 4.3, 5.8, 6.9], "r²SCAN+rVV10": [-0.66, 1.03, 3.9, 5.5, 6.7], "optB88-vdW": [-0.66, 1.06, 3.6, 5.3, 6.5], "RPBE": [-0.55, 1.1, 3.2, 4.9, 6.2], "bonds_at_the_saddle": "N–H 1.44 Å", "log10_prefactor": 14.6}, {"step": "NH* → H* + N*", "times": "6", "rev-vdW-DF2": [-0.04, 1.58, -2.6, 0.1, 2.0], "r²SCAN+rVV10": [-0.03, 1.64, -3.1, -0.3, 1.6], "optB88-vdW": [-0.07, 1.62, -3.0, -0.2, 1.8], "RPBE": [-0.02, 1.62, -2.9, -0.2, 1.8], "bonds_at_the_saddle": "N–H 1.46 Å", "log10_prefactor": 14.1}, {"step": "5 TaN(s) + N* → Ta5N6(s)", "reaction_energy_eV": {"rev-vdW-DF2": 0.7, "r²SCAN+rVV10": 0.81, "optB88-vdW": 0.7, "RPBE": 0.83}}, {"step": "2 H* → H2(g)", "times": "9", "note": "No minimum was found for H2*, whose pieces stand for it.", "rev-vdW-DF2": [1.92, 1.92, -4.5, -1.0, 1.4], "r²SCAN+rVV10": [2.09, 2.09, -6.3, -2.5, 0.2], "optB88-vdW": [1.9, 1.9, -4.3, -0.9, 1.6], "RPBE": [1.61, 1.61, -1.2, 1.7, 3.8], "log10_prefactor": 15.9}]}]}, "competing_reactions": {"fastest_steps_of_each_reactant_and_ligand": {"TaF5*": [{"step": "TaF5* → TaF4* + F*", "values": "as above"}, {"step": "TaF5* → TaF5(g)", "rev-vdW-DF2": [3.34, 3.34, -16.6, -10.6, -6.4], "r²SCAN+rVV10": [3.92, 3.92, -22.8, -15.7, -10.8], "optB88-vdW": [3.49, 3.49, -18.2, -11.9, -7.5], "RPBE": [2.04, 2.04, -2.8, 0.8, 3.3], "log10_prefactor": 18.8}, {"step": "TaF5* + H* → TaF4* + F* + H*", "note": "Its top isn't a converged saddle, but is held where a learned potential's was. No minimum was found for HF*, whose pieces stand for it.", "rev-vdW-DF2": [-1.03, -17.4, -12.0, -8.2], "r²SCAN+rVV10": [-1.05, 3.07, -18.8, -13.1, -9.1], "optB88-vdW": [-1.05, 3.04, -18.4, -12.8, -8.9], "RPBE": [-1.01, 3.07, -18.8, -13.1, -9.1], "log10_prefactor": 13.9}], "NH3*": [{"step": "NH3* + N* → NH2* + NH*", "rev-vdW-DF2": [-1.19, 0.25, 10.9, 11.1, 11.2], "r²SCAN+rVV10": [-1.27, 0.26, 10.7, 11.0, 11.1], "optB88-vdW": [-1.19, 0.29, 10.4, 10.7, 10.9], "RPBE": [-1.02, 0.39, 9.4, 9.8, 10.2], "bonds_at_the_saddle": "N–H 1.34 Å, N–H 1.34 Å", "log10_prefactor": 13.2}, {"step": "NH3* + NH* → 2 NH2*", "rev-vdW-DF2": [-0.59, 0.72, 5.4, 6.5, 7.2], "r²SCAN+rVV10": [-0.64, 0.74, 5.2, 6.3, 7.1], "optB88-vdW": [-0.6, 0.77, 4.8, 6.0, 6.9], "RPBE": [-0.49, 0.88, 3.7, 5.1, 6.1], "bonds_at_the_saddle": "N–H 1.34 Å, H–N 1.35 Å", "log10_prefactor": 12.8}, {"step": "NH3* → NH2* + H*", "values": "as above"}, {"step": "NH3* → NH3(g)", "rev-vdW-DF2": [1.69, 1.69, -1.3, 1.6, 3.6], "r²SCAN+rVV10": [1.84, 1.84, -3.0, 0.2, 2.5], "optB88-vdW": [1.72, 1.72, -1.6, 1.3, 3.4], "RPBE": [1.22, 1.22, 3.7, 5.7, 7.1], "log10_prefactor": 16.4}]}, "the_precursor_alone": {"about": "One dose and purge of the precursor on the clean face at 400 °C, in rev-vdW-DF2's simulation.", "gases_given_off_less_taken_up_per_nm2": {"TaF5(g)": -1.3, "TaF4(g)": 0.0089}, "left_on_each_nm2": {"F*": 6.6}, "one_of_its_routes": "TaN(s) + TaF5(g) → Ta2N(s) + 5 F*", "steps": [{"step": "TaF5(g) → TaF5*", "values": "as above"}, {"step": "TaF5* → TaF4* + F*", "values": "as above"}, {"step": "TaNF4* → TaNF3* + F*", "values": "as above"}, {"step": "TaNF3* → TaNF2* + F*", "values": "as above"}, {"step": "TaNF2* → TaNF* + F*", "values": "as above"}, {"step": "TaNF* → TaN* + F*", "values": "as above"}, {"step": "TaN* → TaN(s), as at a kink, with no saddle by assumption", "values": "as above"}, {"step": "2 TaN(s) → Ta2N(s) + N*", "reaction_energy_eV": {"rev-vdW-DF2": 0.68, "r²SCAN+rVV10": 0.75, "optB88-vdW": 0.69, "RPBE": 0.36}}, {"step": "TaF4* + N* → TaNF4*", "values": "as above"}]}, "by_thermodynamics": {"about": "Each reactant's most favourable overall reaction by itself or with the film, whatever its rate, among the calculated solids and this network's gases, by rev-vdW-DF2's free energy at 300 °C.", "TaF5": "none", "H2": "none", "NH3": {"reaction": "5 TaN(s) + NH3(g) → Ta5N6(s) + 3/2 H2(g)", "electronic energy, and free energy at 200, 300 and 400 °C with each gas at 1 bar, in eV": {"rev-vdW-DF2": [-0.01, -0.57, -0.62, -0.67], "r²SCAN+rVV10": [0.12, -0.44, -0.49, -0.54], "optB88-vdW": [-0.15, -0.71, -0.76, -0.81], "RPBE": [0.42, -0.15, -0.19, -0.25]}, "agreement": "The functionals agree on the sign at 300 °C, where they differ by up to 0.57 eV, or 111% of its mean size."}}, "decomposition_in_the_gas": {"method": "Single points in Gaussian bases in our DFT code, on PBE0-D3(BJ) structures, for the single steps that a search with the learned potential OrbMol-v2 found likeliest. Saddles have transition-state theory's rates, and bonds that break without one a ceiling, from rejoining at every collision. The rates are for 10 Pa of the vapour in 100 Pa of N2, and are forward ones alone, so less is lost where the products rejoin. Surfaces, chains and routes of several steps aren't counted, and can be far faster. Against 5 measured rates of silanes' and aluminium alkyls' eliminations at high pressure, the rates were off by a mean factor of 18.1 in ωB97M-V, 19.8 in PBE0-D3(BJ) and 86.0 in r²SCAN-D4. As free-energy barriers, in ωB97M-V, 8 differences between them of over 0.2 eV (0.68 on average) were 29% off, and 100% had the right sign. So ωB97M-V missed our pass mark (tenfold, with differences under 50% off and 85% right in sign). No transition metal's rate was checked, nor the slowing at low pressure. These rates aren't in the simulation.", "TaF5": {"fastest_at_400_°C": "TaF5 → TaF4 + F", "log10 of a ceiling on the calculated channels' forward rate per second at 200, 300 and 400 °C": {"ωB97M-V": [-45.5, -34.5, -26.7], "PBE0-D3(BJ)": [-44.6, -33.7, -26.1], "r²SCAN-D4": [-46.8, -35.5, -27.6], "ωB97M(2)": [-45.9, -34.7, -26.9], "CCSD(T)": [-46.9, -35.4, -27.5]}, "notes_on_the_results": {"doubts": ["The splitting of Ta2F10 or Ta3F15 isn't counted as decomposition. In ωB97M-V, 1.77% of the formula units in 10 Pa are single TaF5 at 100 °C, and 100% at 400 °C. The total lacks their reactions with each other, and the oligomers' own channels."]}}, "H2": {"fastest_at_400_°C": "H2 → 2 H", "log10 of a ceiling on the calculated channels' forward rate per second at 200, 300 and 400 °C": {"ωB97M-V": [-39.8, -31.6, -25.8], "PBE0-D3(BJ)": [-38.0, -30.1, -24.5], "r²SCAN-D4": [-39.4, -31.3, -25.6], "ωB97M(2)": [-39.8, -31.6, -25.8], "CCSD(T)": [-40.2, -31.9, -26.1]}}, "NH3": {"fastest_at_400_°C": "NH3 → NH2 + H", "log10 of a ceiling on the calculated channels' forward rate per second at 200, 300 and 400 °C": {"ωB97M-V": [-38.2, -29.6, -23.6], "PBE0-D3(BJ)": [-36.8, -28.6, -22.7], "r²SCAN-D4": [-36.3, -28.1, -22.3], "ωB97M(2)": [-38.4, -29.8, -23.8], "CCSD(T)": [-37.9, -29.4, -23.5]}}}}, "simulated_growth": {"about": "Simulated every 25 °C. Growth is the metal's atoms a nm² in the last cycle, and counts from 0.15. It's unlimited, as in chemical vapour deposition, if it's over 30 or if a dose of the precursor by itself still deposits over a quarter as much after 200 to 1,900 s of it, on the shared steps, which lack any traps or routes that this cycle's add. That deposit may then still be changing, by tenfold or more. What one reactant deposits otherwise is named at about that share, and etching is a net loss of the metal. Such rates assume an endless supply of gas. Self-limited growth needn't be saturated, since the cycle may clear the residues that stop a reactant by itself. A window is where growth is self-limited, the metal's share of the deposit is within 9 at.% of the film's, the precursor doesn't go on depositing with its residues, and no foreign solid is named. One is named only if it's favoured at the end of every dose (in unlimited growth, of the precursor's), among the elements and the incomplete set of compounds, nearly all binary, that were calculated. The face also has to hold over one atom a nm² of each of its foreign elements, even if only in whole ligands, so a solid may be favoured within a window too. Of several, the one that gains most for each of its atoms is named, though another may be more stable. All four functionals put every checked deposition from a halide, a carbonyl or RuO4 too far uphill, by about half of its enthalpy's mean size, so a lack of growth, or etching, may be false even where they agree.", "doubt": "On a nitride the model has only some of the states through which a real cycle may run, and the metal has to lose its halogens and organic ligands before it joins the film. That can decide the outcome, so a lack of growth may be false. In rev-vdW-DF2 a deposit of another composition grows at 300 °C, which doesn't count as the film. At 300 °C the solids gain 1.5 N for each Ta. At 325 °C in rev-vdW-DF2; 425 °C in r²SCAN+rVV10; 425 °C in optB88-vdW; 500 °C in RPBE the deposit has over 1.25 N for each Ta, so it's partly or wholly a higher nitride, though within 9 at.% of TaN. In rev-vdW-DF2 at 375 °C more of the metal goes into Ta5N6 than into TaN. It counts as the film because the whole deposit is within 9 at.% of its composition. In rev-vdW-DF2 at 300 to 400 °C a dose converts or removes nearly all of the main solid in the one layer within reach, so with a deeper reach it might go on.", "rev-vdW-DF2": {"°C": [100, 150, 200, 250, 300, 350, 400], "Ta in a cycle": [0, 0, 0, 0.018, 0.18, 0.45, 0.53], "N in a cycle": [0, 0, 0, 0.03, 0.28, 0.54, 0.6], "Ta from the precursor alone": [0, 0, 0, 0, 0.017, 0.019, 0], "at_275_°C_where_the_cycles_give_no_growth": {"left_on_each_nm2": {"H*": 3.7, "TaNF3*": 3.4, "NH*": 2.8, "N*": 0.8}, "most_limiting_step": "F* + H* → HF(g), in the dose and purge of H2. Its barrier on the bare face is 3.33 eV. Made ten times faster both ways, it raises the growth a few cycles later from 0.044 to 0.15, the most of 24 tried that pile up no residue. Over the last 20 of 200 more cycles the mean growth is 0.15 with that haste, and 0.044 without."}}, "r²SCAN+rVV10": {"°C": [100, 150, 200, 250, 300, 350, 400], "Ta in a cycle": [0, 0, 0, 0, 0.014, 0.17, 0.57], "N in a cycle": [0.033, 0, 0, 0, 0.024, 0.27, 0.87], "Ta from the precursor alone": [0, 0, 0, 0, 0, 0, 0.03], "at_325_°C_where_the_cycles_give_no_growth": {"left_on_each_nm2": {"H*": 3.6, "TaNF3*": 3.5, "N*": 3.3, "NH*": 0.31}, "most_limiting_step": "F* + H* → HF(g), in the dose and purge of H2. Its barrier on the bare face is 3.60 eV. Made ten times faster both ways, it raises the growth a few cycles later from 0.043 to 0.19, the most of 22 tried that pile up no residue. Over the last 20 of 200 more cycles the mean growth is 0.19 with that haste, and 0.043 without."}}, "optB88-vdW": {"°C": [100, 150, 200, 250, 300, 350, 400], "Ta in a cycle": [0, 0, 0, 0.013, 0.078, 0.41, 0.53], "N in a cycle": [0, 0, 0, 0.021, 0.13, 0.65, 0.79], "Ta from the precursor alone": [0, 0, 0, 0, 0.018, 0.0099, 0], "still_changing_in_the_last_cycle": "75 °C", "at_300_°C_where_the_cycles_give_no_growth": {"left_on_each_nm2": {"H*": 3.6, "TaNF3*": 3.4, "N*": 2.7, "NH*": 0.94}, "most_limiting_step": "F* + H* → HF(g), in the dose and purge of H2. Its barrier on the bare face is 3.43 eV. Made ten times faster both ways, it raises the growth a few cycles later from 0.078 to 0.32, the most of 24 tried that pile up no residue. Over the last 20 of 200 more cycles the mean growth is 0.32 with that haste, and 0.078 without."}}, "RPBE": {"°C": [100, 150, 200, 250, 300, 350, 400], "Ta in a cycle": [0, 0, 0.022, 0.5, 0.27, 0.29, 0.32], "N in a cycle": [0, 0.014, 0.083, 0.83, 0.44, 0.52], "Ta from the precursor alone": [0, 0, 0, 0.0095, -0.0074, -0.007, -0.019], "still_changing_in_the_last_cycle": "175 °C", "at_225_°C_where_the_cycles_give_no_growth": {"left_on_each_nm2": {"NH*": 3.8, "TaNF3*": 2.6, "H*": 0.88, "TaNF2*": 0.78}, "most_limiting_step": "F* + H* → HF(g), in the dose and purge of H2. Its barrier on the bare face is 2.96 eV. Made ten times faster both ways, it raises the growth a few cycles later from 0.12 to 0.47, the most of 20 tried that pile up no residue. Over the last 20 of 200 more cycles the mean growth is 0.28 with that haste, and 0.12 without."}}, "rev-vdW-DF2, if every adsorbate crowds every other": {"50 to 325 °C": "no growth of TaN", "350 °C": "self-limited growth, off the film's composition", "375 to 650 °C": "self-limited growth; a dose converts or removes nearly all of the main solid within reach, so the amounts may depend on that assumed depth"}, "rev-vdW-DF2, if a metal atom can join or leave the film with one halogen, as at a kink": {"50 to 175 °C": "no growth of TaN", "200 to 250 °C": "self-limited growth, off the film's composition", "275 to 300 °C": "self-limited growth, off the film's composition; a dose converts or removes nearly all of the main solid within reach, so the amounts may depend on that assumed depth", "325 to 625 °C": "self-limited growth; a dose converts or removes nearly all of the main solid within reach, so the amounts may depend on that assumed depth", "650 °C": "no growth of TaN; a dose converts or removes nearly all of the main solid within reach, so the amounts may depend on that assumed depth"}}, "one_simulated_cycle": {"about": "Cycle 7 of rev-vdW-DF2's simulation at 375 °C, on each nm². Only the largest amounts are given.", "doses": [{"dose": "TaF5", "gases_given_off_less_taken_up": {"TaF5(g)": -0.51, "HF(g)": 0.087, "N2(g)": 0.051, "H2(g)": 0.034}, "left_after_its_purge": {"F*": 6.8, "N*": 3.6, "TaNF3*": 0.43, "TaNF4*": 0.075, "H*": 0.064}, "change_in_solids": {"TaN(s)": 2.9, "Ta5N6(s)": -0.56, "Ta4N5(s)": -0.02}}, {"dose": "H2", "gases_given_off_less_taken_up": {"HF(g)": 2.5, "H2(g)": -1.9, "NH3(g)": 0.42, "N2(g)": 0.0067}, "left_after_its_purge": {"F*": 6.0, "N*": 3.6, "H*": 0.21}, "change_in_solids": {"TaN(s)": 2.5, "Ta5N6(s)": -0.36, "Ta4N5(s)": -0.041}}, {"dose": "NH3", "gases_given_off_less_taken_up": {"H2(g)": 2000, "NH3(g)": -1300, "N2(g)": 670}, "left_after_its_purge": {"F*": 5.9, "N*": 3.6, "H*": 0.21}, "change_in_solids": {"TaN(s)": -5.4, "Ta5N6(s)": 1.0, "Ta4N5(s)": 0.069, "Ta3N5(s)": 0.03}}]}, "simulated_window_up_to_400_°C": {"rev-vdW-DF2": "325 to 400 °C", "r²SCAN+rVV10": "none", "optB88-vdW": "none", "RPBE": "none", "agreement": "The functionals disagree on whether there is one.", "rev-vdW-DF2, if every adsorbate crowds every other": "375 to 400 °C", "rev-vdW-DF2, if a metal atom can join or leave the film with one halogen, as at a kink": "325 to 400 °C", "self-limited growth, without the window's other conditions": {"rev-vdW-DF2": "300 to 400 °C", "r²SCAN+rVV10": "350 to 400 °C", "optB88-vdW": "325 to 400 °C", "RPBE": "250 to 400 °C"}}}